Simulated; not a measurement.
{"formula": "Ba2TbSbO6", "space_group": "Fm-3m", "property": "Seebeck coefficient against doping and temperature", "of": {"carriers": "electrons"}, "method": {"name": "Boltzmann equation at a constant relaxation time, on r²SCAN's bands with spin–orbit coupling", "program": "VASP 6.6.1 and BoltzTraP2 26.3.1", "known_error": "In our only tests with gaps over 1 eV in r²SCAN, on three oxides and TiCoSb, whose gaps reach 2.2 eV, it fell short of all 14 measured coefficients, typically by a third."}, "notes": ["The bands are VASP's, with its own PAW files, since our DFT code can't give spin–orbit coupling with the PAW files that we made to hold 4f in the core. So their gap without the coupling can differ from the ground state's.", "BoltzTraP2 interpolated the bands from 69 k-points that symmetry leaves distinct, and misses further points near the edges by about 1 meV.", "Each mass is that of one parabolic band with as many electrons and the same conductivity or Seebeck coefficient.", "While one sign of carrier conducts, the coefficient depends on how the relaxation time changes with energy, and not on its length. The second set of values has scattering in proportion to the density of states, which in doped crystals missed measurements by more, nearly always falling short, and sometimes had the wrong sign.", "Doping only moves the Fermi level in the static crystal's bands, which is crude at 10²¹ per cm³. Phonon drag and polarons are left out, and whether the crystal can be so doped or so heated isn't calculated.", "The remaining notes are on the crystal's structure and ground state.", "Tb is calculated as trivalent, with its 4f electrons held in the core, so their moment and levels are left out. Its PAW file is pslibrary's, regenerated with an added f projector that was set by agreement with VASP.", "Tb's filled 4f level can really lie above the anions' bands, and narrow the gap greatly.", "The gap in r²SCAN is usually too narrow, unless a real 4f level lies inside it.", "The ground state's values with spin–orbit coupling are our DFT code's without it, plus the changes that VASP finds in r²SCAN, since our DFT code can't add it with our PAW files that hold 4f electrons in the core."], "values": {"net_doping_per_cm3": [1e+18, 1e+19, 1e+20, 1e+21], "seebeck_coefficient_microvolt_per_K": {"300 K": [-376, -189, -68, -37], "600 K": [-486, -293, -148, -73], "900 K": [-577, -383, -216, -105]}, "seebeck_coefficient_with_scattering_by_density_of_states_microvolt_per_K": {"300 K": [-325, -145, -15, -12], "600 K": [-412, -218, -51, -17], "900 K": [-469, -273, -96, -21]}, "conductivity_over_relaxation_time_1e18_per_ohm_m_s": {"300 K": [0.068, 0.68, 6.2, 47], "600 K": [0.064, 0.64, 5.9, 46], "900 K": [0.059, 0.58, 5.5, 43]}, "fermi_level_above_the_conduction_band_bottom_eV": {"300 K": [-0.05, 0.02, 0.18, 0.44], "600 K": [-0.15, -0.03, 0.15, 0.43], "900 K": [-0.29, -0.11, 0.1, 0.4]}, "conductivity_mass_in_electron_masses": {"300 K": [0.41, 0.42, 0.46, 0.6], "600 K": [0.44, 0.44, 0.48, 0.62], "900 K": [0.48, 0.48, 0.51, 0.65]}, "seebeck_mass_in_electron_masses": {"300 K": [0.4, 0.4, 0.5, 1.2], "600 K": [0.47, 0.48, 0.65, 1.3], "900 K": [0.64, 0.65, 0.79, 1.3]}, "highest_power_factor_over_relaxation_time_1e10_W_per_m_K2_s": {"300 K": 7.4, "600 K": 25, "900 K": 48}, "doping_at_that_power_factor_per_cm3": {"300 K": 5e+20, "600 K": 7e+20, "900 K": 1e+21}, "seebeck_coefficient_at_that_power_factor_microvolt_per_K": {"300 K": -55, "600 K": -85, "900 K": -107}, "with_a_coefficient_of_at_least_100_microvolt_per_K": {"highest_power_factor_over_relaxation_time_1e10_W_per_m_K2_s": {"300 K": 2.6, "600 K": 24}, "doping_at_that_power_factor_per_cm3": {"300 K": 2e+19, "600 K": 5e+20}, "seebeck_coefficient_at_that_power_factor_microvolt_per_K": {"300 K": -128, "600 K": -101}}, "gap_of_these_bands_eV": 4.68}, "structure": {"cell": {"a": 8.458}, "sites": [["Ba", "8c", 0.25, 0.25, 0.25], ["Tb", "4a", 0, 0, 0], ["Sb", "4b", 0.5, 0.5, 0.5], ["O", "24e", 0.2646, 0, 0]], "relaxed_in": "r²SCAN", "starting_structure": "a measured one from the Crystallography Open Database"}, "ground_state": {"method": "r²SCAN", "program": "our DFT code", "energy_above_hull_meV_per_atom": 0, "magnetic_order_without_4f_moments": "none"}, "notes_on_the_results": {"notes": ["The bands have a gap of 4.68 eV, against a gap of 4.69 eV without spin–orbit coupling. The 4f electrons of Tb are held in the core. That leaves out their moments, which would scatter the carriers, and their levels, which may lie in the gap and trap them.", "Within 0.3 eV of their bottom, the conduction bands have minima at Γ (one valley) and at X (3 valleys, 0.23 eV higher). Valleys with a barrier of under 15 meV between them count as one.", "The highest power factor is sought among the dopings of 10¹⁷ to 10²¹ per cm³ that give the coefficient the carriers' own sign, and leave the Fermi level within 0.5 eV of the gap. At 300 and 600 K its coefficient is under 100 μV/K in size, so the carriers' own conduction of heat would leave a poor thermoelectric."]}, "run_times": {"this_property": ["VASP, r²SCAN single point, 2 runs (10 atoms): 56 s (3×3×3 k-mesh, light settings) and 95 s (5×5×5 k-mesh) on 4 vCPUs (AMD EPYC).", "VASP, r²SCAN single point with band energies (10 atoms, 4×4×4 k-mesh, bands at 34 k-points): 3.3 min on 4 vCPUs (AMD EPYC).", "VASP, r²SCAN+SOC single point with band energies, 3 runs (10 atoms, 4×4×4 k-mesh): from 9.2 min (bands at 10 k-points) to 28 min (bands at 63 k-points) on 4 vCPUs (AMD EPYC), summing to 52 min.", "BoltzTraP2, band interpolation and Boltzmann transport (10 atoms, 28 bands, 69 irreducible k-points): 9 s on 4 vCPUs (AMD EPYC).", "BoltzTraP2, band interpolation and search for valleys (10 atoms, 28 bands, 69 irreducible k-points): 3 s on 4 vCPUs (AMD EPYC).", "Together these used 3.9 vCPU-hours."]}}